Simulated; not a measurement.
{"formula": "CuAl2", "space_group": "I4/mcm", "property": "relaxed structure and ground state", "method": {"name": "MS2", "program": "VASP 6.6.1", "in_general": "The crystal is relaxed with density functional theory in VASP, a plane-wave PAW code, using MS2, a meta-GGA functional, with spin. DFT starts from a learned potential's guess (PET-MAD or PET-OMat) where that lies near the starting structure, and from the starting structure too where the guess goes far. A few collinear magnetic orders are tried wherever a moment survives, and the relaxation keeps the starting symmetry unless such an order lowers it. All this is at 0 K, for perfectly ordered crystals, without zero-point energy, spin–orbit coupling, a Hubbard U or long-range dispersion forces. VASP gives the energies, forces and stresses, and our own optimiser moves the atoms and the cell, with the stress corrected for the finite cutoff. In our tests, runs on one structure settled in states up to 0.17 eV per atom apart, and volumes were up to 8% too small."}, "values": {"volume_Å3_per_atom": 14.45, "density_g_per_cm3": 4.5, "formation_energy_eV_per_atom": -0.189, "band_gap_eV": 0.0, "magnetic_order": "none"}, "structure": {"cell": {"a": 6.019, "c": 4.788}, "sites": [["Cu", "4a", 0, 0, 0.25], ["Al", "8h", 0.1576, 0.6576, 0]], "relaxed_in": "MS2", "starting_structure": "a measured one from the Crystallography Open Database", "before_relaxation": {"space_group": "I4/mcm", "cell": {"a": 6.067, "c": 4.877}, "sites": [["Cu", "4a", 0, 0, 0.25], ["Al", "8h", 0.1581, 0.6581, 0]]}}, "measured": ["Measured at an unlisted temperature: a = 6.067 Å and c = 4.877 Å (Meetsma et al., Journal of Solid State Chemistry, 1989; COD 9012196). The relaxed volume is 3.4% smaller. In the measured cell, the relaxed fractional coordinates put every atom within 0.01 Å of its measured place."], "notes_on_the_results": {"notes": ["Relaxed CuAl₂: space group I4/mcm, 6 atoms in the primitive cell, 14.45 Å³ per atom, 4.50 g/cm³", "Neighbours: Cu has 2 Cu at 2.39 Å and 8 Al at 2.57 Å. Al has 4 Cu at 2.57 Å and 7 Al (1 at 2.68, 2 at 2.86 and 4 at 3.05 Å).", "Formation energy: −0.189 eV per atom, from fcc Cu (space group Fm-3m) and fcc Al (space group Fm-3m).", "Magnetism: no moments. No lower state came from starting with parallel spins.", "Band gap (MS2): none, so it is a metal. The density of states at the Fermi level, averaged over about 0.1 eV, is 0.32 per eV per atom."]}, "run_times": {"this_calculation": ["VASP, MS2 single point, 4 runs (6 atoms): from 99 s (256 k-points, light settings) to 4.1 min (4×4×4 k-mesh, spin-polarised, light settings) on 4 vCPUs (AMD EPYC), summing to 11 min.", "The learned potential PET-OMat, finite-difference Hessian to precondition DFT's relaxation, 2 runs (6 atoms): 7 to 8 s each on 4 vCPUs (AMD EPYC).", "VASP, MS2 relaxation, 2 runs (6 atoms, 5 steps): 3.4 min (6×6×6 k-mesh) and 4.2 min (8×8×8 k-mesh) on 16 vCPUs (AMD EPYC).", "VASP, MS2 single point with band energies (6 atoms, 8×8×8 k-mesh, bands at 146 k-points): 3.3 min on 16 vCPUs (AMD EPYC).", "Together these used 3.7 vCPU-hours."]}}